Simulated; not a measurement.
{"formula": "C14H8CuN8", "space_group": "Cc", "property": "relaxed structure and formation energy", "method": {"name": "r²SCAN+rVV10", "program": "dft", "known_error": "On molecular and organic crystals with hydrogen in our tests, none with a Hubbard U, it put 14 formation energies 0.1 eV per atom below their measured enthalpies, and made volumes 5% too small, on average. Its competing phases and elements may have used one too. Put on one zero, their energies agreed within 0.13 meV per atom in nine of ten, but about one magnetic run in fifty ended in another state."}, "notes": ["The hull is built from a list of measured and predicted phases of these elements, in the same method. Most of those were relaxed by a learned potential and then loosely by DFT, which in a few left the potential's cell as it was.", "In our tests the cohesive energies of 22 transition metals missed by 0.4 eV per atom on average, and a compound carries its elements' errors in proportion.", "The formation energy leaves out zero-point energy, which matters with so much hydrogen.", "An organic compound can lie far above the hull and still keep, since its bonds change only over high barriers.", "The groups are judged by their atoms' distances, and leave out bonds to metals.", "A label such as C1 counts that element's sites, in the structure's order.", "The formation energy is relative to fcc Cu, graphite, N₂ molecules and H₂ molecules.", "Our list of phases has no other structure of this formula, so none was compared.", "Without a U, the gap in r²SCAN+rVV10 of a compound with moments on an open d shell can be several times too narrow.", "r²SCAN+rVV10 can choose the wrong magnetic order, or give one to a crystal that really has none."], "caution": "Some of these results are doubtful; see the notes after them.", "structure": {"cell": {"a": 8.509, "b": 17.388, "c": 9.834, "beta": 113.76}, "sites": [["Cu", "4a", -0.0003, 0.1871, -0.0068], ["C", "4a", -0.0024, 0.2297, 0.3442], ["C", "4a", 0.0279, 0.0963, 0.7289], ["C", "4a", 0.0403, 0.0222, 0.1251], ["C", "4a", 0.054, 0.4318, 0.0272], ["C", "4a", 0.0881, 0.3537, 0.026], ["C", "4a", 0.1499, 0.3908, 0.7378], ["C", "4a", 0.146, 0.3723, 0.3792], ["C", "4a", 0.1747, 0.2395, 0.4015], ["C", "4a", 0.2553, 0.0993, 0.4425], ["C", "4a", 0.2988, 0.1764, 0.4439], ["C", "4a", 0.3853, 0.0447, 0.486], ["C", "4a", 0.396, 0.1779, 0.1343], ["C", "4a", 0.3933, 0.2056, 0.8047], ["C", "4a", 0.4686, 0.1334, 0.8218], ["N", "4a", 0.0085, 0.0845, 0.0783], ["N", "4a", 0.059, 0.3295, 0.6829], ["N", "4a", 0.0964, 0.0447, 0.6763], ["N", "4a", 0.2486, 0.4406, 0.7906], ["N", "4a", 0.2456, 0.31, 0.4193], ["N", "4a", 0.2498, 0.1936, 0.0867], ["N", "4a", 0.4638, 0.1988, 0.4863], ["N", "4a", 0.4845, 0.3508, 0.2788], ["H", "4a", 0.1591, 0.4724, 0.064], ["H", "4a", 0.1226, 0.0826, 0.4101], ["H", "4a", 0.2111, 0.4271, 0.3919], ["H", "4a", 0.2176, 0.3321, 0.06], ["H", "4a", 0.2551, 0.2122, 0.7606], ["H", "4a", 0.3542, 0.0156, 0.989], ["H", "4a", 0.3912, 0.0819, 0.7884], ["H", "4a", 0.4427, 0.3274, 0.8299]], "relaxed_in": "r²SCAN+rVV10", "before_relaxation": {"source": "a measured one from the Crystallography Open Database", "space_group": "Cc", "cell": {"a": 8.639, "b": 17.165, "c": 10.464, "beta": 114.31}, "sites": [["Cu", "4a", 0, 0.1839, 0], ["C", "4a", 0.0014, 0.2302, 0.3445], ["C", "4a", 0.0249, 0.0983, 0.7332], ["C", "4a", 0.0295, 0.0145, 0.1163], ["C", "4a", 0.0514, 0.4338, 0.0272], ["C", "4a", 0.0878, 0.3542, 0.0298], ["C", "4a", 0.1427, 0.3879, 0.7345], ["C", "4a", 0.1456, 0.3749, 0.377], ["C", "4a", 0.1757, 0.2407, 0.4025], ["C", "4a", 0.257, 0.0982, 0.4425], ["C", "4a", 0.3011, 0.1764, 0.4463], ["C", "4a", 0.3866, 0.043, 0.4845], ["C", "4a", 0.3926, 0.1797, 0.1375], ["C", "4a", 0.3969, 0.2047, 0.8018], ["C", "4a", 0.4696, 0.1315, 0.8169], ["N", "4a", 0.0064, 0.078, 0.081], ["N", "4a", 0.0553, 0.325, 0.6784], ["N", "4a", 0.0688, 0.0579, 0.648], ["N", "4a", 0.2352, 0.4386, 0.7851], ["N", "4a", 0.2458, 0.313, 0.4201], ["N", "4a", 0.2482, 0.1916, 0.0973], ["N", "4a", 0.4648, 0.1994, 0.4909], ["N", "4a", 0.4978, 0.3588, 0.3044], ["H", "4a", 0.1404, 0.4711, 0.0552], ["H", "4a", 0.1417, 0.0828, 0.4123], ["H", "4a", 0.1957, 0.4251, 0.3876], ["H", "4a", 0.2025, 0.3379, 0.0598], ["H", "4a", 0.2769, 0.2104, 0.7627], ["H", "4a", 0.3603, 0.0109, 0.9831], ["H", "4a", 0.4004, 0.0864, 0.7869], ["H", "4a", 0.4543, 0.3206, 0.8341]]}}, "values": {"formation_energy_eV_per_atom": 0.142, "energy_above_hull_meV_per_atom": 291, "cohesive_energy_eV_per_atom": 5.31, "band_gap_eV": 1.6, "gap_is_direct": true, "least_direct_gap_eV": 1.6, "density_g_per_cm3": 1.75, "volume_Å3_per_atom": 10.74, "magnetic_order": "ferromagnetic", "kind_of_order_is_decided_in_this_method": false, "net_moment_μB_per_formula_unit": 1.0, "covalent_groups_of_non_metals_per_formula_unit": {"C10H8N2": 1, "C2N3": 2}, "dimensions_of_bonding": 1, "is_polar": true, "nearest_neighbours_Å": {"C–H": 1.08, "C–N": 1.17, "Cu–N": 1.95}, "neighbours": {"Cu": "5 N at 1.95 to 2.16 Å [distorted CuN₅ square pyramid]", "C1, C4, C9, C11, C13 and C14": "1 H at 1.08 Å and 2 C at 1.39 Å (C–C–C 119°)", "C2, C3, C6 and C12": "2 N at 1.17 to 1.30 Å (171 to 172° apart)", "C5 and C7": "1 H at 1.08 Å, 1 N at 1.33 Å and 1 C at 1.39 Å (N–C–C 121 to 122°)", "C8 and C10": "1 N at 1.35 Å and 2 C at 1.39 to 1.46 Å", "N1, N6 and N8": "1 C at 1.17 Å and 1 Cu at 1.95 to 2.16 Å (C–N–Cu 138 to 168°)", "N2 and N3": "2 C at 1.28 to 1.30 Å (128 to 129° apart)", "N4": "1 C at 1.17 Å", "N5 and N7": "2 C at 1.33 to 1.35 Å (120° apart) and 1 Cu at 1.99 to 2.00 Å", "H1, H2, H3, H4, H5, H6, H7 and H8": "1 C at 1.08 Å"}, "lowest_mixture_of_other_formulas": [{"formula": "C3H6N6", "space_group": "P2_1/c", "share_of_atoms": 0.645, "formation_energy_eV_per_atom": -0.23}, {"formula": "C", "share_of_atoms": 0.323}, {"formula": "Cu", "share_of_atoms": 0.032}], "energy_above_that_mixture_meV_per_atom": 291}, "measured": ["Measured at 153 K: a = 8.639 Å, b = 17.165 Å, c = 10.464 Å and β = 114.31° (Journal of the Chemical Society, Dalton Transactions, 2002; COD 7702291). The relaxed volume is 5.8% smaller. In the measured cell, the relaxed fractional coordinates put the farthest atom 0.37 Å from its measured place."], "notes_on_the_results": {"notes": ["DFT reaches this structure both by itself and after a learned potential has taken the relaxation's first steps. No distortion of lower symmetry was looked for, except any that an order of spins or orbitals brings, so the crystal may be unstable against one.", "The lowest orders that were compared lie within 1 meV per magnetic atom of each other, so in this method the crystal would order only below about 10 K, if at all, unless other pairs of spins couple more strongly.", "Its volume ends 6% smaller and its cell's c ends 6% shorter than in the measured structure from which it began. The calculation leaves out thermal and zero-point expansion.", "The strongest bonds, judged by their lengths, form chains, and the shortest contact between those is N–H at 2.39 Å. Between atoms other than H it is C–C at 3.15 Å.", "The magnetic order is undecided, since the lowest states are too close to rank with confidence.", "The gap depends on the order: in r²SCAN+rVV10 and on the same k-points, another state, with opposed spins and no net moment, has a gap that is 0.10 eV wider.", "The band gap is direct, at a point near k = (0.3, 0, 0). Both edges of the gap belong to the minority spin. The valence bands are as high at Γ, to within 0.01 eV. The conduction bands are as low at a point near k = (0.49, 0.02, −0.15), to within 0.01 eV. Here k is in the reciprocal axes of the conventional cell."]}, "run_times": {"relaxation_and_ground_state": ["The learned potential PET-MAD, first guess at the structure, which DFT may not use (62 atoms): 32 s on 4 vCPUs (Intel Xeon).", "r²SCAN+rVV10 single point, 15 runs: from 12 s (62 atoms, 12 k-points, light settings) to 34 s (124 atoms, 9 k-points, spin-polarised, light settings) on 16 vCPUs (AMD EPYC), summing to 5.8 min.", "r²SCAN+rVV10 relaxation, 6 runs (62 atoms, spin-polarised): from 31 s (12 k-points, 2 steps) to 2.3 min (20 k-points, 14 steps) on 16 vCPUs (AMD EPYC), summing to 8.4 min.", "r²SCAN+rVV10 single point with band energies, 2 runs (62 atoms, 80 k-points, spin-polarised): 1.8 min (bands at 24 k-points) and 2.3 min (bands at 46 k-points) on 16 vCPUs (AMD EPYC).", "Together these used 4.9 vCPU-hours."]}}